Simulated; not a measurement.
{"formula": "Ti2Ni9Al", "space_group": "P4/mmm", "property": "relaxed structure and formation energy", "method": {"name": "r²SCAN", "program": "dft", "known_error": "On magnetic metals in our tests, it missed measured formation enthalpies by 0.08 eV per atom and volumes by 2% on average. Its competing phases and elements may have used any of our builds. Put on one zero, their energies agreed within 0.13 meV per atom in nine of ten, but about one magnetic run in fifty ended in another state."}, "notes": ["A learned potential took the relaxation's first steps, and DFT finished it. No distortion of lower symmetry was looked for, except any that an order of spins or orbitals brings, so the crystal may be unstable against one.", "The hull is built from a list of measured and predicted phases of these elements, in the same method. Most of those were relaxed by a learned potential and then loosely by DFT, which in a few left the potential's cell as it was.", "In our tests the cohesive energies of 22 transition metals missed by 0.4 eV per atom on average, and a compound carries its elements' errors in proportion.", "The states at the Fermi level are averaged over about 0.1 eV.", "A label such as Ni1 counts that element's sites, in the structure's order.", "The formation energy is relative to ω-Ti (lower in r²SCAN than its usual form), ferromagnetic fcc Ni and fcc Al.", "Our list of phases has no other structure of this formula, so none was compared."], "caution": "Some of these results are doubtful; see the notes after them.", "structure": {"cell": {"a": 3.561, "c": 10.622}, "sites": [["Ti", "2g", 0, 0, 0.3296], ["Ni", "1c", 0.5, 0.5, 0], ["Ni", "2e", 0, 0.5, 0.5], ["Ni", "2h", 0.5, 0.5, 0.3318], ["Ni", "4i", 0, 0.5, 0.1641], ["Al", "1a", 0, 0, 0]], "relaxed_in": "r²SCAN", "before_relaxation": {"source": "a calculated one from the Alexandria database", "space_group": "P4/mmm", "cell": {"a": 3.597, "c": 10.749}, "sites": [["Ti", "2g", 0, 0, 0.3296], ["Ni", "1c", 0.5, 0.5, 0], ["Ni", "2e", 0, 0.5, 0.5], ["Ni", "2h", 0.5, 0.5, 0.3321], ["Ni", "4i", 0, 0.5, 0.1647], ["Al", "1a", 0, 0, 0]]}}, "values": {"formation_energy_eV_per_atom": -0.457, "energy_above_hull_meV_per_atom": 1, "cohesive_energy_eV_per_atom": 5.03, "band_gap_eV": 0.0, "states_at_fermi_level_per_eV_per_atom": 0.43, "unenhanced_sommerfeld_coefficient_mJ_per_K2_per_mol_of_atoms": 1.01, "density_g_per_cm3": 8.03, "volume_Å3_per_atom": 11.22, "magnetic_order": "ferromagnetic", "kind_of_order_is_decided_in_this_method": false, "net_moment_μB_per_formula_unit": 0.5, "dimensions_of_bonding": 3, "is_polar": false, "nearest_neighbours_Å": {"Ni–Al": 2.49, "Ni–Ni": 2.49, "Ti–Ni": 2.5}, "neighbours": {"Ti": "12 Ni (4 at 2.50, 4 at 2.52 and 4 at 2.54 Å) [cuboctahedron]", "Ni1": "8 Ni at 2.49 Å and 4 Al at 2.52 Å [cuboctahedron]", "Ni2": "8 Ni at 2.52 Å and 4 Ti at 2.54 Å [cuboctahedron]", "Ni3": "4 Ti at 2.52 Å and 8 Ni at 2.52 Å [cuboctahedron]", "Ni4": "8 Ni (2 at 2.49 and 6 at 2.52 Å), 2 Al at 2.49 Å and 2 Ti at 2.50 Å [cuboctahedron]", "Al": "12 Ni (8 at 2.49 and 4 at 2.52 Å) [cuboctahedron]"}, "shortest_distances_of_other_pairs_Å": {"Ti–Al": 3.5, "Ti–Ti": 3.56, "Al–Al": 3.56}, "lowest_mixture_of_other_formulas": [{"formula": "TiNi6Al", "space_group": "P4/mmm", "share_of_atoms": 0.667, "formation_energy_eV_per_atom": -0.454, "structure_is_from": "the Materials Project"}, {"formula": "TiNi3", "space_group": "P6_3/mmc", "share_of_atoms": 0.333, "formation_energy_eV_per_atom": -0.465, "structure_is_from": "the Materials Project"}], "energy_above_that_mixture_meV_per_atom": 1}, "notes_on_the_results": {"notes": ["The relaxed crystal is itself among the listed phases, one from Alexandria.", "The magnetic order is undecided, since the lowest states are too close to rank with confidence. DFT often gives a metal weak moments that the real one lacks, so this one's may not be real."]}, "run_times": {"relaxation_and_ground_state": ["The learned potential PET-OMat, first guess at the structure, which DFT may not use (12 atoms): 7 s on 4 vCPUs (AMD EPYC).", "r²SCAN single point, 3 runs (12 atoms): from 12 s (256 k-points, light settings) to 19 s (256 k-points, spin-polarised, light settings) on 4 vCPUs (AMD EPYC), summing to 46 s.", "r²SCAN single point, 10 runs (spin-polarised): from 13 s (12 atoms, 726 k-points) to 1.7 min (48 atoms, 64 k-points, light settings) on 16 vCPUs, summing to 5.9 min.", "r²SCAN relaxation (12 atoms, 288 k-points, spin-polarised, 5 steps): 14 s on 16 vCPUs (AMD EPYC).", "r²SCAN single point with band energies (12 atoms, 784 k-points, bands at 164 k-points, spin-polarised): 25 s on 16 vCPUs (AMD EPYC).", "Together these used 1.8 vCPU-hours."]}}